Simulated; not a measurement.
{"defect": "a dangling bond on In, backed by two As and two O", "passivant": "OH", "place": "1.0 Å into the InAs from interface 1, the upper cation-terminated (001) face of InAs under Al₂O₃", "stack": "Al₂O₃ on In-terminated InAs(001)", "series": ["one dangling bond's passivants (at H100, a dangling bond on In, backed by two As and two O) in a stack of Al₂O₃ on In-terminated InAs(001), by the passivant", "OH on the dangling bonds in a stack of Al₂O₃ on In-terminated InAs(001)"], "model": "The clean cell has 256 atoms and is 12.2 × 12.2 Å in the plane. It repeats 16 Å of InAs and 13 Å of amorphous Al₂O₃, with no vacuum. The cell is a periodic stack of 16 Å of InAs(001), at its own r²SCAN lattice in the plane, and 13 Å of amorphous Al₂O₃, of about 3.2 g/cm³. The channel's two faces have 34 In–O and 2 In–H bonds. The film has just enough oxygen to close every shell. The learned potentials NEP89 and PET-MAD melted the film and cooled it over about 140 ps, with restraints that kept the faces' chosen bonds, the layers and a small dipole, and kept it from crystallising. It was chosen from several such quenches for a clean gap and a weak field in the channel, in r²SCAN. r²SCAN made and undid 24 defects in it, to let it settle, and relaxed its atoms and its period. A real interface has many local structures, and this is only one model.", "method": "Plane-wave PAW DFT in our DFT code, with waves that fade out about a cutoff of 510 eV and end at 561, the one k-point (¼, ¼, ¼) and 0.01 eV of Gaussian smearing. The meta-GGA r²SCAN and the screened hybrid HSE06 each relaxed all the atoms, at a fixed lattice. The learned potential PET-MAD, which knows no charge, relaxed 11 starts of the bare defect and 52 with the passivant, and proposed their forms. Rough neutral single points, and then the relaxed states' orbitals, suggested which charges could be stable with the Fermi level between about -1.6 and 2.5 eV on HSE06's scale below. No charge past ±4 was tried, nor past ±2 in a cell that differs from the clean one only by an O atom or an added H. r²SCAN relaxed the likeliest forms, and any that were built by rule, with the charge +1 or 0 when bare and 0 with the passivant. In each charge that the passivated one held, it also relaxed any new form among the lowest two that another learned potential found from those forms and 32 or more distortions. For the passivated defect that search had two rounds, whose starts and forms are counted together, repeats included. The second had more and other distortions, and handed up to twice as many forms to r²SCAN. HSE06 relaxed the lowest of them, and further starts. Each charge's lowest state was then solved again with a free spin and a search for lower electronic states. A charge counts only if it stays at the defect, and its periodic images are removed by this study's own solution of Komsa and Pasquarello's model for layered dielectrics. The single points are only of the charges that HSE06 holds. So small a cell can't show a shallow level. A layer's band edges are calculated apart, in the same functional on a k-mesh, and lined up by the potential at its inner atoms. They are the bulk material's, and lack a thin layer's confinement, though a monolayer's are those of the lone sheet. A crystal's have r²SCAN's shift from spin–orbit coupling, which nothing else has, and a glass's lie in the tails of its bands. No energy has vibrations or temperature.", "known_errors": "Against 10 measured activation energies of H₂'s reaction with dangling bonds and of the H's loss, with zero-point terms, HSE06 was 0.35 eV off on average (16% of their size). That missed our marks, but beat predicting no change between like cases. The others' mean misses were: HISS 0.36 eV (17%), r²SCAN 0.39 eV (18%). At the Si and Ge of a channel, its barriers counted from H₂ in the gas were on average 0.33 eV too low (21%), and its energies to free an H atom 0.48 eV too high (18%). Some of the measured barriers count from H₂ dissolved in the oxide, which could move that first error by 0.1 eV (6%) either way. Those are all in Si, SiGe, SiC or SiO₂, and no other material's, passivant's or step's energy was checked. r²SCAN's anharmonic X–H stretches were on average 2.6% from 12 measured ones, some of them on free surfaces. That failed our check, as it did no better between like cases than predicting no change. Against 10 measured levels of dangling bonds at Si and SiC under SiO₂, HSE06 was 0.58 eV off on average (28% of the gap). That failed our check, as it did no better between like cases than predicting no change. On Si its +1/0 levels were on average 0.31 eV too low (28%), and its 0/−1 levels 0.13 eV too high (12%). On SiC those of a C adatom over a second-layer C, which may not be the measured centre, were 2.01 eV too high (62%). Against 46 measured levels of main-group defects in bulk crystals, placed in the middle of such stacks' channels, HSE06 gave a value for 43, and was 0.13 eV off on average (7% of the gap). That missed our marks, but beat predicting no change between like cases. Against 24 measured levels of transition metals placed likewise, HSE06 was 0.18 eV off on average (13% of the gap). That passed our check. Against 9 measured levels in insulators, which are less surely assigned, HSE06 gave a value for 7, and was 0.54 eV off on average (8% of the insulator's calculated gap), mostly too low. That missed our marks, but beat predicting no change between like cases. Against 36 measured valence offsets at insulators, HSE06 was 0.73 eV off on average (36% of their size), mostly too low. That missed our marks, but beat predicting no change between like cases. HSE06's isotropic hyperfine couplings were a median of 22% from 9 measured ones. That missed our marks, but beat predicting no change between like cases. This stack's HSE06 barrier for holes from InAs into amorphous Al₂O₃, as a mean over its interfaces, is 0.59 eV (22%) under the median of 2 laboratories' measurements. This stack's HSE06 barrier for electrons from the valence edge of InAs into amorphous Al₂O₃, as a mean over its interfaces, is 0.10 eV (3%) under the median of 2 laboratories' measurements. A 4×4 k-mesh moved r²SCAN's formation energies of seven defects by up to 0.03 eV (about 1%) in a stack on Si that is 12 Å wide, and a Si vacancy's by 0.18 eV (about 5%) in one of 11 Å. The search for forms had one round unless the method says two, and it can miss a lower one, above all in a glass. After one round, a harder search put some charge over 0.1 eV lower in r²SCAN in 18 of 70 random defects, by 0.55 eV on average (19% of those formation energies) and up to 1.3. After two, a third round did so in 8 of 50 others, by 0.47 eV on average (23% of those formation energies) and up to 1.0. A state with fewer than two unpaired electrons had our DFT code's light search for lower electronic states, and its standard one lowered none of 180 such states. In 139 defects, VASP's r²SCAN levels on the same structures differed by 0.02 eV on average (0.8% of the first layer's HSE06 gap). In 73 cases drawn at random, a wider search from another seed found a passivated form over 0.1 eV lower in r²SCAN for 21, by up to 3.44 eV (74% of its binding energy). In 69 cases, VASP's r²SCAN binding energy on the same structures differed by 0.03 eV on average (0.5%).", "notes": ["The stack was built round an H atom at this site, so a larger passivant may have less room than one that was there as the insulator grew.", "In each charge the search preferred forms in which the passivant stays as a cap on that atom. One with other bonds can be lower.", "In HSE06 the passivant isn't only a cap, as it also bonds to other atoms: in charge 0, Al200. Such a charge's energies aren't those of one bond.", "Bare: None of the other charges that were tried gave HSE06 a deep level in that range. This cell can't show a shallow level.", "With the passivant: No other charge was run, as no form had an orbital at the defect that could take one in that range. This cell can't show a shallow level."], "conventions": "Edges, levels and orbitals count from each functional's own valence edge of InAs, where that layer comes nearest to the bare defect. A built-in field makes that edge vary with depth, which moves any energy that changes the charge. A binding energy is what it takes to remove the passivant, and a reaction energy is negative where passivation gives energy off. An energy at an edge or at mid-gap has the Fermi level there in InAs, and each defect in its lowest held charge. Atoms keep their numbers in the clean stack, added ones follow those, and z runs across the layers. Each near atom is at its periodic image nearest the defect, so a bond may cross the cell's edge. An IAO charge is an atom's charge in our DFT code's intrinsic atomic orbitals.", "band_edges_eV": {"HSE06": {"InAs": {"valence": 0.0, "conduction": 0.25}, "amorphous Al₂O₃": {"valence": -2.34, "conduction": 3.1}}, "HISS": {"InAs": {"valence": 0.0, "conduction": 0.55}, "amorphous Al₂O₃": {"valence": -2.86, "conduction": 3.65}}, "TASK": {"InAs": {"valence": 0.0, "conduction": 0.57}, "amorphous Al₂O₃": {"valence": -1.87, "conduction": 4.25}}, "r²SCAN": {"InAs": {"valence": 0.0, "conduction": -0.02}, "amorphous Al₂O₃": {"valence": -1.74, "conduction": 2.64}}}, "binding_energy_eV": {"against a free OH radical": {"at the valence edge": {"HSE06": 1.71, "HISS": 1.65}, "at mid-gap": {"HSE06": 1.83, "HISS": 1.92}, "at the conduction edge": {"HSE06": 1.95, "HISS": 2.2}}}, "reaction_energy_at_mid-gap_eV": {"exchanging atoms with O₂ molecules and H₂ molecules": {"HISS": -1.69}}, "effect on the gap of InAs": {"bare, it has the charge +1 across the gap, as a fixed charge or an ionised donor; with the passivant, it is neutral across the gap": ["HSE06", "HISS"]}, "lowest_held_charges_as_the_Fermi_level_rises_through_that_gap": {"bare": {"HSE06": ["+1"], "HISS": ["+1"], "TASK": ["+1"]}, "passivated": {"HSE06": ["0"], "HISS": ["0"], "r²SCAN": ["0"]}}, "charge_transition_levels_eV": {"bare": "No deep level was found.", "passivated": "No deep level was found."}, "agreement_of_the_functionals": {"spread_of_the_binding_energy_at_mid-gap": "0.09 eV, or 5% of HSE06's binding energy", "all_give_the_reaction_with_the_elements_one_sign": true, "all_give_one_effect_on_the_gap": true}, "bare_at_mid-gap_in_HSE06": [{"charge": "+1", "net_spin_moment_mu_B": 0, "atoms": [{"atom": "In88", "bonds_angstrom": {"O91": 2.162, "O227": 2.255, "As79": 2.569, "As80": 2.622}, "bond_angles_degrees": [78.3, 89.5, 93.9, 121.9, 135.5, 136.9], "iao_charge": 0.77, "iao_charge_in_the_clean_stack": 0.64}, {"atom": "In84", "bonds_angstrom": {"O92": 2.093, "O96": 2.282, "As75": 2.567, "As76": 2.695}, "bond_angles_degrees": [88.0, 92.6, 100.4, 113.2, 124.1, 138.6], "iao_charge": 0.8, "iao_charge_in_the_clean_stack": 0.85}, {"atom": "O167", "bonds_angstrom": {"Al185": 1.745, "Al192": 1.784, "In87": 2.342}, "bond_angles_degrees": [92.3, 96.2, 171.4], "iao_charge": -0.91, "iao_charge_in_the_clean_stack": -0.9}, {"atom": "O198", "bonds_angstrom": {"Al142": 1.736, "Al217": 1.777, "Al156": 2.016}, "bond_angles_degrees": [92.7, 107.0, 129.3], "iao_charge": -0.9, "iao_charge_in_the_clean_stack": -0.89}, {"atom": "Al232", "bonds_angstrom": {"O150": 1.822, "O141": 1.852, "O125": 1.898, "O218": 1.945, "O129": 2.091}, "iao_charge": 1.33, "iao_charge_in_the_clean_stack": 1.3}], "new_bonds_angstrom": {"In87–O167": 2.34, "Al156–O198": 2.02, "O186–Al255": 2.2}, "broken_bonds_angstrom": {"In84–O167": 3.15, "O198–Al232": 2.85}, "largest_move_of_a_host_atom_angstrom": {"within 5 Å": 0.64, "beyond": 0.71}, "included_correction_for_periodic_images_eV": 0.06}], "passivated_in_HSE06": [{"charge": "0", "net_spin_moment_mu_B": 0, "atoms": [{"atom": "O257", "bonds_angstrom": {"H258": 0.961, "Al200": 1.936, "In88": 2.207}, "bond_angles_degrees": [92.7, 101.3, 116.2], "iao_charge": -0.76}, {"atom": "H258", "bonds_angstrom": {"O257": 0.961}, "iao_charge": 0.37}, {"atom": "In88", "bonds_angstrom": {"O91": 2.184, "O257": 2.207, "O227": 2.277, "As79": 2.576, "As80": 2.663}, "iao_charge": 0.82, "iao_charge_in_the_clean_stack": 0.64}], "new_bonds_angstrom": {"In88–O257": 2.21, "Al200–O257": 1.94, "O257–H258": 0.96}, "largest_move_of_a_host_atom_angstrom": {"within 5 Å": 0.35, "beyond": 0.09}, "included_correction_for_periodic_images_eV": 0.0, "near_atoms_angstrom": {"O257": [-0.59, -0.39, 0.23], "H258": [0.06, -1.06, 0.01], "In88": [0.53, 1.45, -0.24], "Al200": [-0.76, 0.08, 2.1], "O126": [1.1, -0.13, 2.16], "As80": [2.09, -0.3, -1.51], "O227": [-0.42, 1.87, 1.78], "O99": [-2.48, -0.4, 1.75], "Al247": [1.15, -1.9, 2.33], "O91": [2.31, 2.11, 0.85], "In87": [-2.89, -1.78, 0.22], "In72": [0.4, -1.86, -2.84], "As79": [-1.23, 2.84, -1.51], "Al151": [2.09, 1.33, 2.43], "O228": [-0.51, -2.5, 2.4], "O89": [2.14, -2.71, 1.23], "As77": [-1.25, -3.33, -1.26], "In83": [3.53, -1.87, 0.08], "O148": [-1.06, -0.16, 3.9], "Al185": [-3.6, 0.92, 1.85], "Al188": [-0.04, 3.05, 3.04]}}], "hydrogen's_vibrations_in_r²SCAN": {"charge": "0", "stretches_with_only_that_bond's_atoms_moving_per_cm": [{"bond": "O257–H258", "length_angstrom": 0.965, "with_H": {"harmonic": 3729, "anharmonic_fundamental": 3539}, "with_D": {"harmonic": 2715, "anharmonic_fundamental": 2613}}]}, "higher_forms_with_the_passivant": {"charge 0": {"r²SCAN": [{"eV_higher": 0.16, "net_spin_moment_mu_B": 0, "new_bonds_angstrom": {"In88–O257": 2.16, "Al200–O257": 1.93, "O257–H258": 0.97}}, {"eV_higher": 0.2, "net_spin_moment_mu_B": 0, "new_bonds_angstrom": {"In88–O257": 2.28, "Al200–O257": 1.92, "Al247–O257": 2.15, "O257–H258": 0.96}}]}}, "run_times": ["r²SCAN relaxation in our DFT code, 4 runs (255 to 256 atoms): 126 to 696 s each on 16 vCPUs (AMD EPYC, Intel Xeon).", "search of the defect's forms with the learned potential PET-MAD, 3 runs (255 to 257 atoms): 181 to 308 s each on 16 vCPUs (AMD EPYC).", "r²SCAN single point with a search for lower states in our DFT code (256 atoms): 169 s on 32 vCPUs (Intel Xeon).", "r²SCAN rough single points on the proposed forms in our DFT code, 6 runs (255 to 257 atoms): 51 to 803 s each on 16 vCPUs (AMD EPYC 9755, Intel Xeon, Intel Xeon 6975P-C).", "HSE06 relaxation in our DFT code, 2 runs (256 to 257 atoms): 23 to 28 s each on one H100.", "HSE06 single point with a search for lower states in our DFT code (256 atoms): 52 s on one H200.", "HSE06 relaxation in our DFT code, 3 runs (255 atoms): 342 to 1,301 s each on 32 vCPUs (AMD EPYC, Intel Xeon).", "HSE06 single point with a search for lower states in our DFT code (255 atoms): 1,374 s on 32 vCPUs (AMD EPYC).", "HISS single point with a search for lower states in our DFT code (255 atoms): 1,098 s on 32 vCPUs (AMD EPYC).", "HISS single point with a search for lower states in our DFT code (256 atoms): 79 s on one H200.", "TASK single point with a search for lower states in our DFT code, 2 runs (255 to 256 atoms): 122 to 172 s each on 32 vCPUs (AMD EPYC).", "r²SCAN relaxation in our DFT code, 6 runs (257 atoms): 15 to 27 s each on one H100.", "relaxations with a learned potential, and not DFT, 2 runs (257 atoms): 13 s each on one shared H100.", "r²SCAN single point with a search for lower states in our DFT code (257 atoms): 15 s on one H100.", "HSE06 single point with a search for lower states in our DFT code (257 atoms): 50 s on one H100.", "HISS single point with a search for lower states in our DFT code (257 atoms): 64 s on one H100.", "r²SCAN displacements of hydrogen in our DFT code (257 atoms): 755 s on 16 vCPUs (AMD EPYC 9755)."]}